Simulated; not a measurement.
{"formula": "LaMgPd6", "space_group": "P4/mmm", "property": "relaxed structure and formation energy", "method": {"name": "r²SCAN", "program": "dft", "known_error": "On alloys and other crystals with few anions or none in our tests, it missed measured formation enthalpies by 0.05 eV per atom and volumes by 1.5% on average. Its competing phases and elements may have used any of our builds. Put on one zero, their energies agreed within 0.13 meV per atom in nine of ten, but about one magnetic run in fifty ended in another state."}, "notes": ["A learned potential took the relaxation's first steps, and DFT finished it. No distortion of lower symmetry was looked for, except any that an order of spins or orbitals brings, so the crystal may be unstable against one.", "The hull is built from a list of measured and predicted phases of these elements, in the same method. Most of those were relaxed by a learned potential and then loosely by DFT, which in a few left the potential's cell as it was.", "In our tests the cohesive energies of 22 transition metals missed by 0.4 eV per atom on average, and a compound carries its elements' errors in proportion.", "The states at the Fermi level are averaged over about 0.1 eV.", "A label such as Pd1 counts that element's sites, in the structure's order.", "The formation energy is relative to double hcp La, hcp Mg and fcc Pd (ferromagnetic in r²SCAN, unlike the real metal; the moments lower that metal by about 10 meV per Pd atom).", "Our list of phases has no other structure of this formula, so none was compared."], "structure": {"cell": {"a": 4.133, "c": 7.93}, "sites": [["La", "1a", 0, 0, 0], ["Mg", "1b", 0, 0, 0.5], ["Pd", "1c", 0.5, 0.5, 0], ["Pd", "1d", 0.5, 0.5, 0.5], ["Pd", "4i", 0, 0.5, 0.269]], "relaxed_in": "r²SCAN", "before_relaxation": {"source": "a calculated one from the Alexandria database", "space_group": "P4/mmm", "cell": {"a": 4.171, "c": 7.963}, "sites": [["La", "1a", 0, 0, 0], ["Mg", "1b", 0, 0, 0.5], ["Pd", "1c", 0.5, 0.5, 0], ["Pd", "1d", 0.5, 0.5, 0.5], ["Pd", "4i", 0, 0.5, 0.268]]}}, "values": {"formation_energy_eV_per_atom": -0.623, "energy_above_hull_meV_per_atom": 25, "cohesive_energy_eV_per_atom": 4.4, "band_gap_eV": 0.0, "states_at_fermi_level_per_eV_per_atom": 0.7, "unenhanced_sommerfeld_coefficient_mJ_per_K2_per_mol_of_atoms": 1.66, "density_g_per_cm3": 9.83, "volume_Å3_per_atom": 16.93, "magnetic_order": "none", "dimensions_of_bonding": 3, "is_polar": false, "nearest_neighbours_Å": {"Mg–Pd": 2.76, "Pd–Pd": 2.76, "La–Pd": 2.92}, "neighbours": {"La": "12 Pd (4 at 2.92 and 8 at 2.97 Å) [cuboctahedron]", "Mg": "12 Pd (8 at 2.76 and 4 at 2.92 Å) [cuboctahedron]", "Pd1": "4 La at 2.92 Å and 8 Pd at 2.97 Å [cuboctahedron]", "Pd2": "8 Pd at 2.76 Å and 4 Mg at 2.92 Å [cuboctahedron]", "Pd3": "2 Mg at 2.76 Å, 8 Pd (2 at 2.76, 4 at 2.92 and 2 at 2.97 Å) and 2 La at 2.97 Å [cuboctahedron]"}, "shortest_distances_of_other_pairs_Å": {"La–Mg": 3.96}, "lowest_mixture_of_other_formulas": [{"formula": "LaPd5", "space_group": "P6/mmm", "share_of_atoms": 0.375, "formation_energy_eV_per_atom": -0.594, "structure_is_from": "the Materials Project"}, {"formula": "MgPd2", "space_group": "Pnma", "share_of_atoms": 0.375, "formation_energy_eV_per_atom": -0.587, "structure_is_from": "the Materials Project"}, {"formula": "LaPd3", "space_group": "Pm-3m", "share_of_atoms": 0.25, "formation_energy_eV_per_atom": -0.82, "structure_is_from": "the Materials Project"}], "energy_above_that_mixture_meV_per_atom": 25}, "notes_on_the_results": {"notes": ["The relaxed crystal is itself among the listed phases, one from Alexandria.", "No lower state came from starting with parallel or opposed spins."]}, "run_times": {"relaxation_and_ground_state": ["The learned potential PET-MAD, first guess at the structure, which DFT may not use (8 atoms): 12 s on 4 vCPUs (AMD EPYC).", "r²SCAN single point, 12 runs: from 7 s (8 atoms, 216 k-points, light settings) to 31 s (16 atoms, 108 k-points, spin-polarised, light settings) on 4 vCPUs (AMD EPYC), summing to 3.3 min.", "r²SCAN relaxation (8 atoms, 294 k-points, 5 steps): 27 s on 4 vCPUs (AMD EPYC).", "r²SCAN single point with band energies (8 atoms, 384 k-points, bands at 165 k-points): 30 s on 4 vCPUs (AMD EPYC).", "Together these used 18 vCPU-minutes."]}}